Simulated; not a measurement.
{"formula": "Ba2SrAl2P4", "space_group": "C2/m", "property": "barrier to an atom's migration", "of": {"atom": "P", "mechanism": "interstitial", "path": "the easiest"}, "method": {"name": "HSE06 in a supercell, on paths from nudged elastic bands in the learned potential PET-MAD", "program": "The DFT code, with UPET 0.3.1 and ASE 3.30 for the paths", "known_error": "In our tests on 21 barriers of charged defects in insulators, nearly all of them vacancies, HSE06 missed the measured one by 0.16 eV on average and was too low in 17, where r²SCAN missed by 0.13 eV; none of those defects was neutral."}, "notes": ["The barrier is the least energy, above the lowest form of one isolated interstitial, at which the hops that were found join into an endless path. The energy to make the interstitial, its binding to other defects, and zero-point motion are left out.", "The supercell has 54 atoms and repeats every 10.8 Å, with the crystal's lattice held. The supercell is neutral, but its interstitial may pass charge to the crystal's bands, and a real one may be charged. The lattice is r²SCAN+rVV10's, and HSE06's own could give another barrier. Nothing is added to HSE06 for the dispersion forces that the ground state's method has.", "The potential's own figures, the hops' lengths and the size corrections come from structures that the learned potential PET-MAD relaxed and DFT didn't. The potential was trained on r²SCAN.", "Each energy has its own size correction, for the strain between the defect and its periodic copies, which the potential finds in a cell of 324 atoms.", "HSE06 samples the supercell's whole zone with a mesh of 4 k-points.", "The limiting hop is that of DFT's path, and needn't be the one that sets the potential's own barrier.", "For such a defect a potential can be much farther from DFT than for a simple ion in a salt.", "The search follows a limited number of forms and hops, and can miss a lower path.", "Fixed settings of the search for hops, unless a run says otherwise: BFGS relaxes the defect's forms to 0.015 eV/Å or for 150 steps, whichever comes first. Each hop is first relaxed halfway along, in up to 5 of the roomiest ways past the atoms in between. Only hops that may bear on a barrier, and a few more, get a band, by one of those ways. Another way gets one only if its middle lies below that band's top, so a lower way can be missed. A band starts with 5 to 9 images between its ends, and has springs of 1 eV/Å² and the improved tangent. FIRE moves it to 0.3 eV/Å or for 25 steps, and then, with its top image climbing and looser limits for the others, to 0.04 eV/Å or for 80 steps. A band that passes a resting place is split there. A top image that hasn't settled is then moved on its own, by BFGS. A hop is given up if its ends relax to other places, if over 0.12 eV/Å is left on its top image, or if an atom jumps over 2.2 Å between images. In a larger cell BFGS relaxes each form and saddle to 0.01 eV/Å or for 110 steps, with a saddle kept from moving along its unstable mode, or along its band if none is found. It counts as lost there if its fastest atom's distance to one of its 4 nearest neighbours changes by over 0.3 Å. Any band still running 120 minutes into the search is stopped, and so is any relaxation at 180 minutes.", "Fixed settings of the denser bands in PET-MAD: up to 12 hops that still have no saddle, and may decide the easiest path or the barrier that was asked for, get such bands from two starts, and keep the lower. Those have 7 to 35 images between their ends, whatever number the run has set, and springs of 5 eV/Å². FIRE moves them whole for up to 250 steps, and only then do their top images climb, by BFGS. They are given up 220 minutes into the search, and in this potential the search's other two limits on time are 180 minutes longer than usual.", "Fixed settings of DFT's correction of a hop: it takes up to 10 quasi-Newton steps, which start from the potential's force constants and move no atom over 0.2 Å. They end once the next is predicted to change the energy by under 0.02 eV, or 0.06 after the last that is allowed, and that change is added. A saddle whose first forces reach 0.15 eV/Å (rms) is also tested by a step off it, if any step is left. HSE06 takes its own such steps after the semilocal functional's, from that one's geometry and force constants wherever it has settled the cell."], "caution": "The crystal's structure or ground state is in some doubt; see the notes after the results.", "structure": {"cell": {"a": 15.961, "b": 4.06, "c": 7.732, "beta": 111.05}, "sites": [["Ba", "4i", 0.1235, 0, 0.5438], ["Sr", "2a", 0, 0, 0], ["Al", "4i", 0.3275, 0, 0.0269], ["P", "4i", 0.2125, 0, 0.1707], ["P", "4i", 0.4684, 0, 0.2558]], "relaxed_in": "r²SCAN+rVV10", "starting_structure": "a calculated one from the Alexandria database"}, "values": {"barrier_eV": 0.58, "path_crosses_the_crystal": "along b", "hops_calculated_in_DFT": [{"between": "form A and form B", "length_Å": 1.6, "saddle_above_the_lowest_form_eV": 0.58}, {"between": "form B and form B", "length_Å": 1.3, "direction": "along b", "saddle_above_the_lowest_form_eV": 0.64}], "energy_above_the_lowest_form_eV": {"form A": 0.0, "form B": 0.07}, "neighbours_of_the_moving_atom": {"at_the_limiting_saddle": "1 Al at 2.42 Å, 2 Sr at 2.90 to 3.35 Å and 2 P at 2.35 to 2.60 Å", "nearest_other_atom_there": "Ba at 3.02 Å", "nearest_Al_there_had_they_not_moved": "2.47 Å"}, "size_correction_in_the_barrier_eV": 0.02, "by_the_learned_potential_alone": {"barrier_eV": 0.65, "energies_along_the_limiting_hop_without_size_correction_eV": [0.0, 0.09, 0.38, 0.65, 0.47, 0.19, 0.07], "limiting_hop_bows_by_Å": 0.2}}, "ground_state": {"method": "r²SCAN+rVV10", "program": "dft", "energy_above_hull_meV_per_atom": 30, "magnetic_order": "none"}, "notes_on_the_results": {"notes": ["As the potential relaxes it, without DFT, the interstitial can rest in several forms. Form A is at (0.59, 0.00, 0.26), with 1 Al at 2.80 Å, 2 Sr at 2.90 Å, 2 Ba at 3.03 Å and 1 P at 2.14 Å. Form B, which is 0.10 eV lower, is at (0.68, 0.16, 0.25), with 1 Al at 2.30 Å, 1 Sr at 3.03 Å, 2 Ba at 3.09 to 3.13 Å and 1 P at 2.15 Å. Form C, which is 0.18 eV higher, is at (0.46, 0.17, 0.49), with 3 Ba at 2.84 to 3.04 Å and 2 P at 2.16 Å (1 atom of Ba has moved 1.1 Å). Form D, which is 0.24 eV higher, is at (0.22, 0.00, 0.36), with 3 Ba at 2.79 to 3.12 Å and 1 P at 2.09 Å.", "The potential's figures are counted from its own lowest form, which it puts 0.10 eV below the one that is lowest in HSE06.", "The path also needs 1 other kind of hop, with a lower saddle, which this calculation left to the potential.", "For comparison, r²SCAN+rVV10 by the DFT code puts the limiting saddle 0.54 eV above the same form of the interstitial, with the same correction for the cell's size, where HSE06 has 0.58.", "The supercell's net moment is 1.0 μB with the interstitial at rest, and 1.0 at the saddle. Each was started from one pattern of spins, and other states of the spins or orbitals, which weren't searched, could shift the barrier.", "On the interstitial and the saddle as r²SCAN+rVV10 had relaxed them, HSE06 found forces of 0.05 and 0.05 eV/Å (rms), for which the change from relaxing, under 0.02 eV, was only estimated.", "Of 40 candidate hops, the potential has a finished band for 27. The search dropped 3 of the 40 beforehand, for lying over about 5 eV halfway or for sliding to another resting place. With no correction for the cell's size, it has the limiting hop's top at 0.65 eV. The lowest hops that this calculation left to the potential are one from form B to form B, in which 2 atoms move together, by 1.66 and 1.66 Å, with its top at 0.35 eV; one from form C to form C, of 1.28 Å in the ac plane, at 0.40 eV; one from form B to form D, of 1.65 Å, at 0.50 eV. Those with no finished band include one from form A to form C, of 4.09 Å, whose roughly relaxed middle lies at 1.12 eV.", "HSE06's barrier was sought only for the easiest path. In the semilocal functional, the easiest path takes 0.55 eV, and joining hops into one network in all three directions takes 2.39 eV, by a calculation that rests partly on structures which only the potential PET-OMat relaxed.", "In the supercell the potential has 0.60 eV for the saddle that limits its own easiest path, and on the same structures, with no atom moved, a second potential, PET-OMat, has 0.59 eV.", "The remaining notes are on the crystal's structure and ground state.", "At its size, the gap in r²SCAN+rVV10 is typically 20 to 40% too narrow, by our tests, and can be under half the real one."]}, "run_times": {"this_property": ["HSE06 single point, 7 runs: from 9 s (9 atoms, 36 k-points) to 4.0 min (55 atoms, 4 k-points, spin-polarised) on 16 vCPUs, summing to 20 min.", "r²SCAN+rVV10 single point (9 atoms, 36 k-points): 8 s on 4 vCPUs (Intel Xeon).", "r²SCAN+rVV10 single point, 9 runs (55 atoms, 4 k-points, spin-polarised): 13 to 40 s each on 16 vCPUs, summing to 4.4 min.", "The learned potential PET-MAD, relaxations and nudged elastic bands for an interstitial's hops, then single points of the smaller cell in PET-OMat (55 atoms, at least 27 paths, minima and saddles relaxed again with 325 atoms): 55 min on 16 vCPUs (Intel Xeon).", "The learned potential PET-MAD, finite-difference Hessian to precondition DFT's steps, 4 runs (55 atoms): 25 to 48 s each on 4 vCPUs, summing to 2.4 min.", "Together these used 21 vCPU-hours."]}}